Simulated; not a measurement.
{"molecule": "SnCl3(NCO)", "what": "The cross section and rate for the ionisation of trichloro(isocyanato)tin by electrons, with its polarisability, in the gas", "formula": "CCl3NOSn", "ligands": {"NCO": "isocyanato"}, "about": "Each species is calculated as one molecule in vacuum, in its lowest form found. Molecules are chosen to fill series, and some have never been made.", "series": ["The ions of MCl3(NCO), in the gas", "The ions of Sn(NCO)X3, in the gas", "The ions of SnCl3X, in the gas", "The ions of SnCl₄₋ₙ(NCO)ₙ, in the gas"], "method": {"structure": "The lowest form found of the neutral, a singlet, from starts that the learned potential OrbMol-v2 proposed. It was relaxed in ωB97X-D3(BJ), in PySCF.", "cross_section": "The binary-encounter-Bethe (BEB) model of Kim and Rudd (Phys. Rev. A 50, 3954), a formula with no fitted constant, on the binding and kinetic energies of Hartree–Fock orbitals from PySCF 2.15.1. Those are in def2-TZVP. The level with the largest share (98%) of the orbital that ωB97X-D3(BJ)'s ion lacks is moved to ωB97M-V's vertical ionisation energy, as is any that lies above that, and the others keep Hartree–Fock's energies, which are often too deep. The rates depend strongly on those levels, so they're rougher than the peak. It's the total over all the ions that a collision gives, but leaves out excitation followed by autoionisation. Orbitals of like energies are listed together. Atoms beyond Ne have that basis uncontracted, and SBKJC core potentials, after Huo and Kim (Chem. Phys. Lett. 319, 576). Ionisation from those cores is left out.", "on_G₀W₀'s_levels": "The same sum, on ωB97X-D3(BJ)'s orbitals in that basis, with their binding energies from PySCF's G₀W₀ (density-fitted, by analytic continuation), and with no level moved. Each estimates a band of the photoelectron spectrum, without spin–orbit coupling, though beyond about 20 eV a real band often breaks up into satellites. Levels that DFT puts deeper than 40 eV only keep DFT's energies, and are marked so. A level's make-up is Löwdin's, in the free atoms' orbitals.", "dipole_and_polarisability": "ωB97M-V without its VV10 term, in PySCF, with all electrons in x2c-TZVPPall and diffuse functions. The polarisability is the electronic part alone, from the dipole in small static fields."}, "checks_against_measurements": ["On 13 measured peak cross sections of main-group molecules (etchants, CO2 and halides of Si, Ga, Ge and Sn), BEB on Hartree–Fock's levels is off by a mean of 1.54 Å² (20.6%), and it misses the limits that were set beforehand (20% in values, 50% in their differences, and 85% of those with the right sign). Its mean signed error is -9.8%, and its largest is 3.71 Å². Its differences between related molecules are 38% off, and 10 of the 11 that are clearly not zero have the right sign. On those 13, BEB on G₀W₀'s levels is off by 22.7%, and misses the limits too. On 7 more (alcohols, oxides of nitrogen and C2H2), which are too few to judge, the two are off by 12.5% and 20.6%, or 16.1% and 19.5% with a rough value for SiMe4.", "The rates, and the cross sections away from the peak, aren't checked.", "On 240 measured photoelectron bands up to 20 eV, of 50 small closed-shell molecules with no metal (matched in order), G₀W₀ is off by a mean of 0.24 eV (1.6%) and at most 1.0 eV, which passes the limit of 3% that was set beforehand. On 58 measured first bands of closed shells, many with heavy atoms, G₀W₀ is off by a mean of 0.15 eV (1.3%) and at most 0.5 eV, which passes the limit of 3% that was set beforehand. Radicals' aren't checked.", "On 16 measured polarisabilities (of hydrides, halides, three metallocenes and OsO4), ωB97M-V is off by a mean of 0.31 Å³ (3.6%), which passes the limit of 6% that was set beforehand, as do its trends. It had no case like this one, so this counts as unchecked."], "vertical_ionisation_energy_eV": {"ωB97M-V": 11.48, "PBE0-D3(BJ)": 11.23, "r²SCAN-D4": 10.88, "B2GP-PLYP-D3(BJ)": 11.59, "CCSD(T)": 11.54}, "Hartree–Fock_orbitals_[binding_eV,kinetic_eV,electrons]": [[12.7, 47.8, 2, "moved to the ionisation energy"], [12.9, 44.6, 2], [13.3, 24.0, 6], [13.7, 23.0, 4], [14.0, 26.8, 2], [15.3, 22.3, 4], [17.3, 27.4, 2], [18.2, 46.4, 4], [20.1, 58.9, 2], [21.5, 47.3, 2], [30.1, 14.6, 4], [30.8, 13.6, 2], [34.5, 57.8, 2], [40.5, 75.3, 2], [310.8, 436.0, 2], [424.7, 601.9, 2], [561.4, 794.4, 2]], "BEB_cross_section_Å²": {"12 eV": 0.0379, "15 eV": 1.01, "20 eV": 4.39, "30 eV": 9.53, "50 eV": 14.0, "70 eV": 15.1, "100 eV": 14.9, "200 eV": 11.9, "500 eV": 7.02, "1000 eV": 4.26}, "its_peak": {"eV": 78, "Å²": 15.2}, "BEB_rate_coefficient_for_Maxwellian_electrons_m³_per_s": {"kT = 2 eV": {"value": 1.4e-16, "with_the_methods'_highest_and_lowest_ionisation_energies": [1.4e-16, 1.6e-16]}, "kT = 3 eV": {"value": 1.7e-15, "with_the_methods'_highest_and_lowest_ionisation_energies": [1.7e-15, 1.8e-15]}, "kT = 5 eV": {"value": 1.5e-14, "with_the_methods'_highest_and_lowest_ionisation_energies": [1.5e-14, 1.5e-14]}, "kT = 10 eV": {"value": 9.2e-14, "with_the_methods'_highest_and_lowest_ionisation_energies": [9.1e-14, 9.3e-14]}}, "on_G₀W₀'s_levels": {"G₀W₀_levels_[binding_eV,kinetic_eV,electrons,make-up]": [[11.9, 50.0, 4, "51% N 2p, 32% O 2p"], [12.6, 24.3, 6, "98% Cl 3p"], [12.9, 23.0, 4, "98% Cl 3p"], [13.1, 26.8, 2, "82% Cl 3p"], [14.4, 22.6, 4, "78% Cl 3p"], [16.0, 33.8, 2, "40% Cl 3p, 23% N 2p"], [16.5, 44.7, 4, "39% O 2p, 36% C 2p"], [17.8, 66.9, 2, "61% O 2p, 20% O 2s"], [19.3, 35.4, 2, "38% N 2p"], [25.6, 14.7, 4, "88% Cl 3s"], [26.3, 14.0, 2, "80% Cl 3s"], [29.3, 58.7, 2, "45% N 2s, 26% C 2p"], [34.5, 76.5, 2, "55% O 2s"], [283.9, 435.2, 2, "99% C 1s", "DFT's"], [393.3, 601.3, 2, "100% N 1s", "DFT's"], [524.7, 793.7, 2, "100% O 1s", "DFT's"]], "BEB_cross_section_Å²": {"12 eV": 0.0157, "15 eV": 1.63, "20 eV": 5.6, "30 eV": 11.3, "50 eV": 16.1, "70 eV": 17.1, "100 eV": 16.7, "200 eV": 13.2, "500 eV": 7.71, "1000 eV": 4.66}, "its_peak": {"eV": 74, "Å²": 17.1}, "BEB_rate_coefficient_for_Maxwellian_electrons_m³_per_s": {"kT = 2 eV": 2.1e-16, "kT = 3 eV": 2.3e-15, "kT = 5 eV": 1.9e-14, "kT = 10 eV": 1.1e-13}, "agreement": "Its first level, at 11.78 eV, is 3% above ωB97M-V's vertical ionisation energy without its spin–orbit shift. Its peak is 13% above that on Hartree–Fock's levels, and its rate at kT = 3 eV is 36% above theirs."}, "in_ωB97M-V": {"dipole_moment_D": 0.91, "mean_polarisability_Å³": 14.5}, "atoms_in_ωB97X-D3(BJ)_Å": "Sn 0.000 0.000 0.000; Cl 2.034 0.506 0.896; Cl -1.212 1.896 -0.314; Cl -1.132 -1.407 1.380; O 2.147 -1.492 -3.037; C 1.241 -1.183 -2.379; N 0.248 -0.891 -1.751", "run_times": ["ωB97X-D3(BJ) relaxations of a neutral species, with its vibrations, and its single points in four functionals and with spin–orbit coupling, and its ions at that structure, its Hartree–Fock orbitals and its dipole in small fields, in PySCF (7 atoms): 608 s on 8 vCPUs (AMD EPYC).", "ωB97X-D3(BJ) single points of a neutral and its cation, with the neutral's Hartree–Fock orbitals and G0W0 levels, in PySCF (7 atoms): 104 s on 8 vCPUs (Intel Xeon)."]}